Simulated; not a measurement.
{"property": "adsorption energy", "adsorbate": "CF3", "adsorbate_name": "trifluoromethyl radical", "adsorbate_formula": "CF3", "surface": "bare Rh(111)", "series": ["Adsorption of CFx on bare Rh(111), changing the number of F", "Adsorption of CF3 on the close-packed faces of bare metals, changing the metal"], "definition": "The energy of the slab with one adsorbate, less those of the relaxed clean slab and the free adsorbate, so that a negative one means binding. It has no zero-point, thermal or spin–orbit term.", "method": "Plane-wave PAW DFT, with a dipole correction and Gaussian smearing of 0.2 eV, extrapolated to none. r²SCAN+rVV10 relaxed the slabs at a cutoff of 570 eV with a shifted 2×2 mesh, and their energies are single points with a Γ-centred 3×3 mesh. rev-vdW-DF2 and vdW-DF2 each relaxed the lowest structure and its references again, with no search of its own (so a looser form may be lower in it) and with the slab scaled to its own lattice, at 510 eV (570 for vdW-DF2). The free adsorbate is in a box, at Γ with 0.01 eV of smearing. The DFT code's cutoffs are the middle of a smooth edge, and its single points have its search for lower electronic states. The slab's runs have no spin, though r²SCAN+rVV10 would lower the clean one's free energy at this smearing by 0.10 eV by making it magnetic, which is probably an artefact.", "slab": "The slab was cut from the bulk crystal, with 4 atomic layers. The lowest 2 are held at the bulk's places. Its cell has 64 Rh, and one adsorbate on one side, which is 1.01 per nm².", "search": "The learned potential PET-MAD with D3 and another learned potential proposed poses from 208 starts and 48 further moves. DFT took a few steps in 10 trials, and went on to relax 2. The search was for the whole molecule, and didn't look for its reactions, whose products may lie much lower. Starts were put in contact, so a barrier may lie between the gas and a structure here.", "known_errors": "Against 21 measured energies of atoms, CH₃, CO and NO on late transition metals, most at a higher coverage than ours, r²SCAN+rVV10 failed our check. It missed them by 0.55 eV on average (23% of their mean), always binding too strongly, and changes between like cases by 0.14 eV (38%). The other methods' errors in the energies were 20% in rev-vdW-DF2, 8% in vdW-DF2 and 8% in RPBE. For CO and NO alone r²SCAN+rVV10's error was 51%, and it put CO on another site on 4 of 5 metals where it is measured on top. None of those adsorbates had F. Against the RPA on its own structures, on Cu, Ru, Mo and TiN, r²SCAN+rVV10 bound molecules more strongly by 0.42 eV on average (44%, in 38 cases), and atoms and radicals by 0.45 eV (12%, in 17). rev-vdW-DF2 did so by 21% and 13%. In 70 random cases, two searches that were at least as thorough as this one differed by over 0.05 eV in five (by up to 1.2 eV, or about 50%), and in a sixth only one of them found a minimum with the molecule whole. So a lower structure is missed in a few per cent or more. In 25 cases, 1.3 to 2 times the area moved the energy by 0.02 eV on average (1%), and 0.19 at most. On ten metallic faces two more held layers moved CO's and O's energies by 0.06 eV on average (2%), and by 0.13 at most.", "adsorption_energy_eV": {"r²SCAN+rVV10": -2.42, "rev-vdW-DF2": -2.29, "vdW-DF2": -2.07}, "agreement": "The 3 functionals agree on the sign. They span 0.35 eV, or 14% of r²SCAN+rVV10's value.", "in_r²SCAN+rVV10": {"geometry": {"about": "A bond here is a distance within 0.4 Å of the sum of two covalent radii, or 0.3 Å with H.", "binding": "Its C is bonded to 1 Rh of the surface.", "bonds_to_the_surface": {"adsorbate C (which had bonds to 3 F) to surface Rh": {"ang": [2.01], "bond_index_ICOBI": [0.69]}}, "height_of_its_lowest_C_over_the_outermost_Rh_ang": 2.14, "its_most_changed_bonds_free_and_adsorbed_ang": {"C–F": [[1.32, 1.364], [1.32, 1.363], [1.32, 1.363]]}, "angles_free_and_adsorbed_deg": {"at its bonded C": [[111.2, 111.2, 111.2], [105.3, 105.4, 105.4]]}, "largest_move_in_the_slab_but_for_H_ang": {"Rh": 0.14}, "shortest_distance_to_its_periodic_images_ang": 8.89}, "parts_of_the_energy_eV": {"straining_the_slab": 0.08, "straining_the_adsorbate": 0.32, "joining_the_two_in_those_shapes": -2.82}, "rVV10's_term_within_the_whole_eV": -0.26, "bader_charges_e": {"net_on_the_adsorbate's_atoms": -0.36, "at_its_closest_bonds_before_and_after": {"adsorbate C (which had bonds to 3 F)": [1.99, 1.67], "surface Rh": [-0.06, 0.08]}}, "dipole_of_the_free_adsorbate_debye": 0.27, "work_function_clean_and_covered_eV": [5.23, 5.63], "d_band_centre_of_the_clean_site_from_the_fermi_level_eV": {"Rh": -1.91}, "moments_muB": {"free_adsorbate": 1.0, "clean_slab": 0.0, "slab_with_the_adsorbate": 0.0, "of_which_on_the_adsorbate_by_hirshfeld": 0.0}, "vibrations": {"about": "Harmonic and unscaled. The slab is fixed. Modes against the surface are rough, and those under 100 cm⁻¹ aren't listed.", "free_per_cm": [1230, 1227, 1079, 700, 505, 505], "adsorbed_per_cm": [1014, 992, 991, 705, 505, 505, 230, 229, 229], "change_of_zero_point_energy_on_adsorption_eV": 0.02}, "structure": {"about": "In Å, from the slab's nearest atom, with z along the outward normal.", "cell_ang": [[10.714, 0.0, 0.0], [-5.357, 9.279, 0.0], [0.0, 0.0, 23.0]], "adsorbate": ["C -0.01 0.01 2.01", "F -1.27 0.00 2.55", "F 0.63 -1.06 2.56", "F 0.60 1.11 2.55"], "nearest_atoms_of_the_slab": ["Rh 0.00 0.00 0.00", "Rh -2.69 0.00 -0.14", "Rh 1.34 2.33 -0.14", "Rh 1.34 -2.33 -0.14", "Rh -1.35 2.33 -0.15", "Rh -1.35 -2.33 -0.15", "Rh 2.69 0.00 -0.14", "Rh 0.00 4.64 -0.14", "Rh -4.02 -2.32 -0.14", "Rh -4.02 2.32 -0.14"]}}, "as_the_other_functionals_relaxed_it": {"rev-vdW-DF2": {"lattice_longer_by_percent": 0.6, "bond_from_its_C_to_Rh_ang": 2.03}, "vdW-DF2": {"lattice_longer_by_percent": 4.3, "bond_from_its_C_to_Rh_ang": 2.07}}, "orbital_levels_from_the_vacuum_eV": {"about": "An empty level within 1.2 eV of the vacuum is left out.", "r²SCAN+rVV10": {"free_adsorbate": {"highest_filled": -6.77, "lowest_empty": -2.92}}}, "runs_below": "They are those on the slab with its adsorbate, and any that ran out of memory. The references' had like inputs, and are left out with their warnings. The first steps were stopped after six on purpose, which the DFT code can call a failure.", "run_times": ["relaxations with a learned potential, and not DFT (68 atoms): 16 s on one shared H100.", "search for poses with the learned potential PET-MAD-S 1.6.0 and D3 (68 atoms): 513 s on 16 vCPUs (Intel Xeon).", "r²SCAN+rVV10 first steps from several poses in the DFT code, 3 runs (68 atoms): 562 to 1,052 s each on 8 vCPUs (AMD EPYC, Intel Xeon).", "r²SCAN+rVV10 relaxation, 2 runs (68 atoms): 338 to 648 s each on 8 vCPUs (Intel Xeon).", "r²SCAN+rVV10 forces at displaced structures, for vibrations, in the DFT code (68 atoms): 1,087 s on 8 vCPUs (AMD EPYC).", "r²SCAN+rVV10 single point (68 atoms): 1,369 s on 8 vCPUs (Intel Xeon).", "rev-vdW-DF2 relaxation (68 atoms): 96 s on 8 vCPUs (AMD EPYC).", "rev-vdW-DF2 single point (68 atoms): 104 s on 8 vCPUs (AMD EPYC).", "vdW-DF2 relaxation (68 atoms): 108 s on 8 vCPUs (AMD EPYC).", "vdW-DF2 single point (68 atoms): 255 s on 8 vCPUs (Intel Xeon)."]}